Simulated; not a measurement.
{"property": "hyperfine couplings of a paramagnetic defect, as ESR and ENDOR would see them", "host": "hexagonal La₂O₃", "formula": "La2O3", "defect": "F on a site of O next to Sr on a site of La", "symbol": "F_O–Sr_La", "charge": 1, "spin_S": "1/2", "lies_on": "site 1 of O's 2 kinds (6 La at a mean 2.73 Å in the crystal)", "method": "Every coupling is calculated by DFT, and not measured, in the plane-wave PAW program VASP 6.6.1 (a patched build), with the tensors as in Szász, Hornos, Marsman and Gali (Phys. Rev. B 88, 075202). Each is under its method's name: the screened hybrid HSE06; DD-PBE0, an unscreened hybrid with a share of 1/ε∞ = 0.225 of exact exchange (with ε∞ from r²SCAN in our DFT code); the meta-GGA r²SCAN; or the GGA PBEsol. With less exact exchange a trapped carrier tends to spread further. The cell has 120 sites, on r²SCAN's lattice from our DFT code, with the Γ point alone, a cutoff of 400 eV and the PAW files F, La_GW, O and Sr_sv_GW. The starting structure and the spin came from an earlier search over sites, shapes and spins, in r²SCAN and HSE06 in our DFT code. HSE06 relaxed it at that spin, aiming at forces under 0.05 eV/Å. Each method was then made self-consistent at that one structure and spin, from HSE06's orbitals. The contact term includes VASP's perturbative term for the core's polarisation at F and O, which VASP finds with a GGA's potential in every method. It leaves out the frozen core's polarisation at La and Sr. No quadrupole coupling is given for La, as the field gradient there depends too much on the PAW file or on spin–orbit coupling. The calculation is scalar-relativistic, with no spin–orbit coupling, and so has no g shift and no orbital term. It has no vibrations either. Nuclear spins, moments and abundances are from EasySpin's table, after Stone (IAEA INDC(NDS)-0658 and 0650).", "lab_check": "For nuclei other than transition-metal guests' own, the method passed its check against 73 measured couplings of 45 centres: HSE06's median error in a coupling's size was 7%, with 65 within 30%. DD-PBE0's was 7%, r²SCAN's 10% and PBEsol's 19%. HSE06's median error in 16 measured quadrupole couplings' sizes was 8%, and 58 of 71 centres had the point group of their source's model. Signs weren't checked, and many of the measured values were read from abstracts or from others' tables. Another 8 measured centres have no finished calculation.", "known_error": "In tests in HSE06 on a few centres, the largest coupling of the atom with the most spin changed by up to 7% in a cell twice as large (5 centres, in SiC, AlN, Si₃N₄ and HfO₂), by up to 3% with a higher cutoff and finer grids (9 centres), and by under 1% when relaxed further (10). In the first two of those tests, weaker couplings changed by up to 11% and 6%. All of those were at the Γ point. For five more centres in smaller cells of InGaZnO₄, In₂O₃ and ZnO, three of them at a mean-value point, the higher cutoff and finer grids changed none by over 4%. In narrower gaps the spin reaches further, and the errors are larger: for Se⁺ in Si, in PBEsol, 512 sites on a mesh changed the nearest Si's coupling by about 20%, and a weaker one by over a factor of two. Each PAW file was tested on a few small radicals or free ions, against all-electron X2C in PySCF in the same functional, with the coupling's operator by our own code. Each isotope below has VASP's error in a for the worst test with s-like spin, and for the worst with pure p or d spin, whose a comes from polarisation alone, where there was such a test. Those errors are percentages of the all-electron HSE06 value, and a positive one lies on the side away from zero. With p or d spin, much of r²SCAN's and PBEsol's difference from HSE06 in a is this error in the core's treatment, so b and the atoms' spins compare the functionals more fairly. The field gradients weren't tested in that way. Quadrupole couplings of B, Zn, Ga, Ge and In may be somewhat off. Searching 61 defects again, with three times the random moves, found a lower state at 7 of their 183 stable charges (4%).", "definitions": "Couplings are for H = S·A·I, with the state's whole spin S, and include the sign of the isotope's magnetic moment. The isotropic part a is the contact term. The axial part b is half of the dipolar principal value of largest size, so an axial tensor has a + 2b along its axis and a − b across it. At g = 2, 28.0 MHz splits a line by 1 mT. Vzz is the electric field gradient's principal value of largest size, and η is |Vxx − Vyy|/|Vzz|. In the methods other than HSE06, b and Vzz are from the principal values whose axes lie nearest to HSE06's. An atom's spin is the net spin, in electrons, of all the space that is nearer to it than to any other atom, so a vacancy's is shared among its neighbours. The parts by angular momentum are those within its PAW sphere, which misses much of a diffuse orbital and can take in some of a neighbour's. Places are in Å from the defect's middle. They and the axes are in the Cartesian frame of the primitive cell below. A small v is a vacancy.", "notes": ["The search met a lower state, at this charge or another, in which the host had rearranged further or another defect had formed. That state wasn't taken as a start.", "A list of an atom's neighbours stops at twelve, so more can lie within its range of lengths."], "structure_in_HSE06": {"in_words": "One F lies on a 6-fold site of O, with 5 La at 2.79 to 2.83 Å, 1 Sr at 2.82 Å and 6 O at 3.05 to 3.18 Å. One Sr lies on a 7-fold site of La, with 6 O at 2.38 to 2.83 Å and 1 F at 2.82 Å. Those two atoms are 2.82 Å apart.", "atoms_as_element_x_y_z_spin": ["F -1.03 -0.55 0.79 0.00", "Sr 1.03 0.55 -0.79 0.00", "O 0.94 -1.75 -1.40 0.00", "O 2.99 1.79 -1.40 0.01", "O -1.00 1.79 -1.30 0.05", "O 0.98 0.60 -3.29 0.00", "La -3.01 0.67 -0.76 0.00", "La -3.05 -1.72 2.33 0.00", "La -1.07 1.79 2.35 0.00", "La -0.99 -2.89 -0.80 0.00", "O 3.00 -0.59 0.88 0.00", "La 1.05 -1.70 2.32 0.00", "O 0.95 2.90 0.79 0.87", "O -2.92 -1.63 -1.35 0.00", "O -1.01 -2.75 2.91 0.00", "O 0.91 0.61 2.87 0.00", "O -2.96 0.57 2.91 0.00", "La 0.97 -1.68 -3.82 0.00", "La 2.95 1.74 -3.81 0.00", "La -0.98 1.76 -3.79 0.00", "La 2.99 1.64 2.29 0.00"]}, "spin_on_all_atoms_by_element": {"HSE06": {"F": 0.0, "La": -0.01, "O": 1.01, "Sr": 0.0}, "DD-PBE0": {"F": 0.0, "La": -0.01, "O": 1.01, "Sr": 0.0}, "r²SCAN": {"F": 0.0, "La": -0.02, "O": 1.02, "Sr": 0.0}, "PBEsol": {"F": 0.0, "La": -0.01, "O": 1.01, "Sr": 0.0}}, "isotopes": {"⁸⁷Sr": {"I": "9/2", "γ/2π_MHz/T": -1.851, "Q_barn": 0.305, "natural_abundance_percent": 7.0, "tests_on_radicals": {"with s-like spin": {"all_electron_a_in_HSE06_MHz": -405, "VASP's_error_percent": {"HSE06": -2, "r²SCAN": 24, "PBEsol": -1}}, "VASP's_error_in_b_in_HSE06_percent": 8}}, "¹⁹F": {"I": "1/2", "γ/2π_MHz/T": 40.078, "natural_abundance_percent": 100.0, "tests_on_radicals": {"with s-like spin": {"all_electron_a_in_HSE06_MHz": 999, "VASP's_error_percent": {"HSE06": -1, "r²SCAN": 7, "PBEsol": 0}}, "with pure p spin": {"all_electron_a_in_HSE06_MHz": 153, "VASP's_error_percent": {"HSE06": 32, "r²SCAN": 205, "PBEsol": 59}}, "VASP's_error_in_b_in_HSE06_percent": 1}}, "¹⁷O": {"I": "5/2", "γ/2π_MHz/T": -5.774, "Q_barn": -0.0256, "natural_abundance_percent": 0.038, "tests_on_radicals": {"with s-like spin": {"all_electron_a_in_HSE06_MHz": -275, "VASP's_error_percent": {"HSE06": 3, "r²SCAN": 15, "PBEsol": 6}}, "with pure p spin": {"all_electron_a_in_HSE06_MHz": -58.8, "VASP's_error_percent": {"HSE06": 5, "r²SCAN": 69, "PBEsol": 19}}, "VASP's_error_in_b_in_HSE06_percent": 2}}, "¹³⁹La": {"I": "7/2", "γ/2π_MHz/T": 6.061, "Q_barn": 0.2, "natural_abundance_percent": 99.91, "tests_on_radicals": {"with pure d spin": "none", "with s-like spin": {"all_electron_a_in_HSE06_MHz": 2920, "VASP's_error_percent": {"HSE06": -8, "r²SCAN": -11, "PBEsol": -17}}, "VASP's_error_in_b_in_HSE06_percent": -2}}}, "about_the_shells": "No symmetry was imposed on the runs. The approximate point group has those of the crystal's operations that keep the nearby atoms within 0.07 Å (0.2 Å in a flexible network, if its bonds match), and the main spins and their couplings within 15%, in HSE06 or on a mesh if one was run. Spins and tensors are averaged over it, since the supercell and its k-point often have less symmetry than the defect. Where they split like nuclei by more than that, the group found is too low. A shell is the nuclei of one element that lie about as far from the defect's middle and whose principal values match within about 5% of the largest, by symmetry or by chance. Its values are their mean, and its place, neighbours and axis are those of one of them. Only the defect's own atoms, those with the most spin and the most strongly coupled are given, and none that lies nearly as close to the defect's image in the next cell. The values are for one frozen structure, whose spin can be gathered on fewer atoms than ESR finds. A real centre that hops or tunnels between like distortions shows their average, and one on another of the host's sites may differ.", "approximate_point_group": "C1", "shells": [{"nucleus": "⁸⁷Sr", "count": 1, "role": "the defect's own", "place_Å": "1.03 0.55 -0.79", "from_the_nearest_atom_with_the_most_spin_Å": 2.83, "neighbours": "6 O at 2.38 to 2.83 Å and 1 F at 2.82 Å", "spin_on_each_atom": {"HSE06": 0.0, "DD-PBE0": 0.0, "r²SCAN": -0.002, "PBEsol": -0.001}, "spin_in_its_sphere_in_HSE06": {"s": -0.003, "p": 0.001, "d": -0.001, "f": 0.001}, "isotropic_a_MHz": {"HSE06": 3.98, "DD-PBE0": 4.18, "r²SCAN": 5.05, "PBEsol": 3.2}, "axial_b_MHz": {"HSE06": -0.74, "DD-PBE0": -0.72, "r²SCAN": -0.6, "PBEsol": -0.53}, "principal_values_in_HSE06_MHz": [4.78, 4.66, 2.5], "axis_of_b_in_HSE06": "0.16 0.75 0.64", "quadrupole_coupling_eQVzz/h_MHz": {"HSE06": 54.1, "DD-PBE0": 54.0, "r²SCAN": 54.9, "PBEsol": 52.1}, "η_in_HSE06": 0.19}, {"nucleus": "¹⁹F", "count": 1, "role": "the defect's own", "place_Å": "-1.03 -0.55 0.79", "from_the_nearest_atom_with_the_most_spin_Å": 3.98, "neighbours": "5 La at 2.79 to 2.83 Å, 1 Sr at 2.82 Å and 6 O at 3.05 to 3.18 Å", "spin_on_each_atom": {"HSE06": 0.0, "DD-PBE0": 0.0, "r²SCAN": 0.0, "PBEsol": 0.0}, "isotropic_a_MHz": {"HSE06": -0.57, "DD-PBE0": -0.62, "r²SCAN": -0.57, "PBEsol": -0.46}, "core's_part_of_a_in_HSE06_MHz": 0.06, "axial_b_MHz": {"HSE06": 0.85, "DD-PBE0": 0.84, "r²SCAN": 0.67, "PBEsol": 0.7}, "principal_values_in_HSE06_MHz": [-1.67, -1.18, 1.13], "axis_of_b_in_HSE06": "0.50 0.87 -0.04"}, {"nucleus": "¹⁷O", "count": 1, "role": "the one with the most spin in HSE06", "place_Å": "0.95 2.90 0.79", "neighbours": "5 La at 2.79 to 2.83 Å, 1 Sr at 2.83 Å and 6 O at 2.98 to 3.19 Å", "spin_on_each_atom": {"HSE06": 0.865, "DD-PBE0": 0.851, "r²SCAN": 0.703, "PBEsol": 0.469}, "spin_in_its_sphere_in_HSE06": {"s": 0.011, "p": 0.674}, "isotropic_a_MHz": {"HSE06": -36.0, "DD-PBE0": -34.6, "r²SCAN": -74.2, "PBEsol": -15.0}, "core's_part_of_a_in_HSE06_MHz": 105, "axial_b_MHz": {"HSE06": -122, "DD-PBE0": -120, "r²SCAN": -101, "PBEsol": -64.5}, "principal_values_in_HSE06_MHz": [-280, 86.3, 85.8], "axis_of_b_in_HSE06": "0.38 0.29 0.88", "quadrupole_coupling_eQVzz/h_MHz": {"HSE06": -15.8, "DD-PBE0": -15.6, "r²SCAN": -12.7, "PBEsol": -7.79}, "η_in_HSE06": 0.02}, {"nucleus": "¹³⁹La", "count": 1, "place_Å": "0.93 5.26 2.33", "from_the_nearest_atom_with_the_most_spin_Å": 2.82, "neighbours": "7 O at 2.29 to 2.82 Å", "spin_on_each_atom": {"HSE06": 0.0, "DD-PBE0": 0.0, "r²SCAN": -0.001, "PBEsol": 0.001}, "spin_in_its_sphere_in_HSE06": {"p": 0.002, "d": -0.003, "f": 0.001}, "isotropic_a_MHz": {"HSE06": -22.8, "DD-PBE0": -23.9, "r²SCAN": -20.9, "PBEsol": -18.8}, "axial_b_MHz": {"HSE06": 7.41, "DD-PBE0": 7.3, "r²SCAN": 6.95, "PBEsol": 7.13}, "principal_values_in_HSE06_MHz": [-30.5, -29.8, -7.96], "axis_of_b_in_HSE06": "0.07 0.80 0.60"}, {"nucleus": "¹³⁹La", "count": 1, "place_Å": "-1.07 4.07 -0.77", "from_the_nearest_atom_with_the_most_spin_Å": 2.81, "neighbours": "7 O at 2.31 to 2.81 Å", "spin_on_each_atom": {"HSE06": -0.001, "DD-PBE0": -0.001, "r²SCAN": -0.003, "PBEsol": -0.002}, "spin_in_its_sphere_in_HSE06": {"p": 0.002, "d": -0.003, "f": 0.001}, "isotropic_a_MHz": {"HSE06": -21.0, "DD-PBE0": -22.2, "r²SCAN": -23.2, "PBEsol": -16.9}, "axial_b_MHz": {"HSE06": 5.46, "DD-PBE0": 5.29, "r²SCAN": 4.47, "PBEsol": 1.74}, "principal_values_in_HSE06_MHz": [-26.8, -26.1, -10.1], "axis_of_b_in_HSE06": "0.74 -0.39 0.55"}, {"nucleus": "¹³⁹La", "count": 1, "place_Å": "2.99 1.64 2.29", "from_the_nearest_atom_with_the_most_spin_Å": 2.83, "neighbours": "7 O at 2.31 to 2.83 Å", "spin_on_each_atom": {"HSE06": -0.002, "DD-PBE0": -0.002, "r²SCAN": -0.003, "PBEsol": -0.003}, "spin_in_its_sphere_in_HSE06": {"p": 0.001, "d": -0.002, "f": 0.001}, "isotropic_a_MHz": {"HSE06": -20.6, "DD-PBE0": -21.3, "r²SCAN": -19.7, "PBEsol": -13.8}, "axial_b_MHz": {"HSE06": 4.28, "DD-PBE0": 4.19, "r²SCAN": 3.79, "PBEsol": 1.04}, "principal_values_in_HSE06_MHz": [-25.4, -24.4, -12.0], "axis_of_b_in_HSE06": "0.76 -0.27 0.58"}, {"nucleus": "¹⁷O", "count": 1, "place_Å": "2.83 3.96 2.85", "from_the_nearest_atom_with_the_most_spin_Å": 2.98, "neighbours": "4 La at 2.36 to 2.52 Å", "spin_on_each_atom": {"HSE06": 0.048, "DD-PBE0": 0.053, "r²SCAN": 0.079, "PBEsol": 0.091}, "spin_in_its_sphere_in_HSE06": {"s": 0.001, "p": 0.045}, "isotropic_a_MHz": {"HSE06": -6.06, "DD-PBE0": -5.94, "r²SCAN": -11.1, "PBEsol": -4.83}, "core's_part_of_a_in_HSE06_MHz": 7.32, "axial_b_MHz": {"HSE06": -8.58, "DD-PBE0": -9.25, "r²SCAN": -13.1, "PBEsol": -13.9}, "principal_values_in_HSE06_MHz": [-23.2, 2.61, 2.42], "axis_of_b_in_HSE06": "0.59 0.37 0.72", "quadrupole_coupling_eQVzz/h_MHz": {"HSE06": -1.44, "DD-PBE0": -1.52, "r²SCAN": -1.91, "PBEsol": -2.03}, "η_in_HSE06": 0.36}, {"nucleus": "¹⁷O", "count": 1, "place_Å": "-1.00 1.79 -1.30", "from_the_nearest_atom_with_the_most_spin_Å": 3.06, "neighbours": "3 La at 2.34 to 2.49 Å and 1 Sr at 2.43 Å", "spin_on_each_atom": {"HSE06": 0.047, "DD-PBE0": 0.052, "r²SCAN": 0.083, "PBEsol": 0.096}, "spin_in_its_sphere_in_HSE06": {"s": 0.001, "p": 0.044}, "isotropic_a_MHz": {"HSE06": -5.86, "DD-PBE0": -5.76, "r²SCAN": -11.0, "PBEsol": -4.42}, "core's_part_of_a_in_HSE06_MHz": 7.1, "axial_b_MHz": {"HSE06": -8.28, "DD-PBE0": -9.0, "r²SCAN": -13.5, "PBEsol": -14.4}, "principal_values_in_HSE06_MHz": [-22.4, 2.48, 2.36], "axis_of_b_in_HSE06": "0.69 0.22 0.69", "quadrupole_coupling_eQVzz/h_MHz": {"HSE06": -1.55, "DD-PBE0": -1.62, "r²SCAN": -2.01, "PBEsol": -2.07}, "η_in_HSE06": 0.29}], "agreement_between_methods": {"about": "Each is against HSE06. The overlap is 1 − Σ|s − s′|/Σ(|s| + |s′|) over all atoms, and is 1 where their spins are the same. The counts and the mean are over the shells above that have a principal value of 5 MHz or more in HSE06, and the mean is of the changes' sizes, in the principal value whose axis lies nearest to that of HSE06's largest. DD-PBE0 has nearly HSE06's share of exact exchange in this host, so their agreement is little test.", "DD-PBE0": {"overlap_of_the_atoms'_spins": 0.99, "shells_with_the_same_sign_of_a": "6 of 6", "same_strongest_shell": true, "mean_change_in_the_largest_principal_value_percent": 4}, "r²SCAN": {"overlap_of_the_atoms'_spins": 0.83, "shells_with_the_same_sign_of_a": "6 of 6", "same_strongest_shell": true, "mean_change_in_the_largest_principal_value_percent": 25}, "PBEsol": {"overlap_of_the_atoms'_spins": 0.6, "shells_with_the_same_sign_of_a": "6 of 6", "same_strongest_shell": true, "mean_change_in_the_largest_principal_value_percent": 36}}, "host_crystal": {"space_group": "P-3m1", "primitive_cell_Å": ["3.9352 0.0000 0.0000", "-1.9676 3.4080 0.0000", "0.0000 0.0000 6.1270"], "supercell_matrix": [[2, 4, 0], [2, -2, 0], [-1, -2, -2]], "nearest_image_Å": 13.6}, "run_times": ["a rough start in PBEsol or PBEsol+U, an HSE06 relaxation, and the couplings in HSE06 and then in the three other methods, in VASP (120 atoms): 15,796 s on 16 vCPUs (AMD EPYC)."]}